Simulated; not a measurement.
{"formula": "Y2Co3CuGe4", "space_group": "P-4m2", "property": "plasma frequency and Fermi velocity", "method": {"name": "r²SCAN", "program": "The DFT code and BoltzTraP2 26.3.1", "known_error": "In our tests on 28 metals, its plasma frequencies missed the measured ones by 13% in the median and were mostly too high, most of all in the magnets Fe and FeSn, at 1.7 and 2.6 times the measured."}, "notes": ["BoltzTraP2 interpolated the bands from 1071 irreducible k-points. The sums over the Fermi surface are at 300 K, without spin–orbit coupling. The plasma frequency is Drude's, unscreened. All electrons are taken to have one mean free path λ, which isn't calculated. Correlations that make electrons heavier are left out.", "These are the figures of the magnetic order that is given, and can change much with that order.", "The remaining notes are on the crystal's structure and ground state.", "r²SCAN puts the magnetic metals Cr, Fe and Co too low in energy beside many of their compounds, so one that has been made can seem unstable, most of all where that element is among its competing phases.", "r²SCAN can give a metal moments that are too large, or that the real one lacks, and can choose the wrong order."], "values": {"plasma_frequency_eV": 2.5, "rms_fermi_velocity_1e5_m_per_s": 2.73, "resistivity_times_mean_free_path_1e-16_ohm_m2": 23.5, "lowest_plasma_frequency_eV": 1.75, "highest_plasma_frequency_eV": 2.8, "resistivity_times_mean_free_path_along_best_axis_1e-16_ohm_m2": 19.5, "resistivity_times_mean_free_path_along_worst_axis_1e-16_ohm_m2": 39.7}, "structure": {"cell": {"a": 4.058, "c": 9.685}, "sites": [["Y", "2g", 0, 0.5, 0.2543], ["Co", "1a", 0, 0, 0], ["Co", "2g", 0, 0.5, 0.6212], ["Cu", "1b", 0.5, 0.5, 0], ["Ge", "1c", 0.5, 0.5, 0.5], ["Ge", "1d", 0, 0, 0.5], ["Ge", "2g", 0, 0.5, 0.8587]], "relaxed_in": "r²SCAN", "starting_structure": "a calculated one from the Alexandria database"}, "ground_state": {"method": "r²SCAN", "program": "dft", "energy_above_hull_meV_per_atom": 59, "magnetic_order": "antiferromagnetic"}, "notes_on_the_results": {"notes": ["The plasma frequency is 2.80 eV in the ab plane and 1.75 along c, with a root mean square of 2.50. On their own k-mesh, these sums have 0.51 states per eV and atom at the Fermi level.", "The resistivity times λ is 19.5 × 10⁻¹⁶ Ω m² in the ab plane and 39.7 along c, with a harmonic mean of 23.5."]}, "run_times": {"this_property": ["r²SCAN single point with band energies, 12 runs (20 atoms, 294 k-points, spin-polarised): from 63 s (bands at 75 k-points) to 6.6 min (bands at 320 k-points) on 16 vCPUs (AMD EPYC), summing to 35 min.", "BoltzTraP2, band interpolation and Boltzmann transport, 5 runs (20 atoms, 26 bands): from 4 s (175 irreducible k-points) to 16 s (1,071 irreducible k-points) on 4 vCPUs (AMD EPYC), summing to 37 s.", "Together these used 9.3 vCPU-hours."]}}